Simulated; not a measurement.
{"formula": "Mn2Fe", "space_group": "P-62m", "property": "relaxed structure and formation energy", "method": {"name": "r²SCAN", "program": "dft", "known_error": "On magnetic metals in our tests, it missed measured formation enthalpies by 0.08 eV per atom and volumes by 2% on average. Its competing phases and elements may have used any of our builds. Put on one zero, their energies agreed within 0.13 meV per atom in nine of ten, but about one magnetic run in fifty ended in another state."}, "notes": ["A learned potential took the relaxation's first steps, and DFT finished it. No distortion of lower symmetry was looked for, except any that an order of spins or orbitals brings, so the crystal may be unstable against one.", "The hull is built from a list of measured and predicted phases of these elements, in the same method. Most of those were relaxed by a learned potential and then loosely by DFT, which in a few left the potential's cell as it was.", "In our tests the cohesive energies of 22 transition metals missed by 0.4 eV per atom on average, and a compound carries its elements' errors in proportion.", "The states at the Fermi level are averaged over about 0.1 eV.", "A label such as Mn1 counts that element's sites, in the structure's order.", "The formation energy is relative to antiferromagnetic δ-Mn (lower in r²SCAN than its usual form) and ferromagnetic bcc Fe.", "r²SCAN puts the magnetic metals Cr, Fe and Co too low in energy beside many of their compounds, so one that has been made can seem unstable, most of all where that element is among its competing phases. In our tests, the formation energies of CoSb, Co₂P, Zr₂Co, HfCo₂, FeGe, FeSi and Cr₃Si lay about 0.1 to 0.2 eV per atom above measured ones, but those of Pt's alloys with Cr or Fe (CrPt₃, FePt, FePt₃ and Fe₃Pt) lay about as far below.", "r²SCAN can give a metal moments that are too large, or that the real one lacks, and can choose the wrong order.", "r²SCAN's large moments on Mn made several metals' volumes over 5% too large in our tests."], "structure": {"cell": {"a": 7.42, "c": 2.626}, "sites": [["Mn", "3f", 0.3554, 0, 0], ["Mn", "3g", 0.6901, 0, 0.5], ["Fe", "1a", 0, 0, 0], ["Fe", "2d", "1/3", "2/3", 0.5]], "relaxed_in": "r²SCAN", "before_relaxation": {"source": "a calculated one from the Alexandria database", "space_group": "P-62m", "cell": {"a": 6.702, "c": 2.449}, "sites": [["Mn", "3f", 0.3622, 0, 0], ["Mn", "3g", 0.6958, 0, 0.5], ["Fe", "1a", 0, 0, 0], ["Fe", "2d", "1/3", "2/3", 0.5]]}}, "values": {"formation_energy_eV_per_atom": 0.151, "energy_above_hull_meV_per_atom": 151, "cohesive_energy_eV_per_atom": 3.56, "band_gap_eV": 0.0, "states_at_fermi_level_per_eV_per_atom": 0.36, "unenhanced_sommerfeld_coefficient_mJ_per_K2_per_mol_of_atoms": 0.85, "density_g_per_cm3": 6.59, "volume_Å3_per_atom": 13.91, "magnetic_order": "ferromagnetic", "kind_of_order_is_decided_in_this_method": true, "net_moment_μB_per_formula_unit": 10.11, "dimensions_of_bonding": 3, "is_polar": false, "nearest_neighbours_Å": {"Mn–Fe": 2.56, "Fe–Fe": 2.63, "Mn–Mn": 2.63}, "neighbours": {"Mn1": "8 Mn (2 at 2.63 and 6 at 2.81 Å) and 5 Fe (1 at 2.64 and 4 at 2.73 Å)", "Mn2": "4 Fe (2 at 2.56 and 2 at 2.65 Å) and 8 Mn (2 at 2.63 and 6 at 2.81 Å) [anticuboctahedron]", "Fe1": "2 Fe at 2.63 Å and 9 Mn (3 at 2.64 and 6 at 2.65 Å)", "Fe2": "9 Mn (3 at 2.56 and 6 at 2.73 Å) and 2 Fe at 2.63 Å"}, "lowest_mixture_of_other_formulas": [{"formula": "Mn", "share_of_atoms": 0.667}, {"formula": "Fe", "share_of_atoms": 0.333}], "energy_above_that_mixture_meV_per_atom": 151}, "notes_on_the_results": {"notes": ["Another structure of this formula, one from Alexandria in space group I4/mmm, lies 100 meV per atom below the crystal. That structure has a formation energy of 0.050 eV per atom and 13.0 Å³ per atom, and is listed with 6 atoms in its primitive cell. On its own mesh of k-points, that structure's gap is zero in r²SCAN."]}, "run_times": {"relaxation_and_ground_state": ["The learned potential PET-OMat, first guess at the structure, which DFT may not use (9 atoms): 9 s on 4 vCPUs (AMD EPYC).", "r²SCAN single point, 14 runs (9 atoms, spin-polarised): from 49 s (325 k-points, light settings) to 7.9 min (378 k-points, light settings) on 4 vCPUs (Intel Xeon), summing to 30 min.", "r²SCAN relaxation, with its SCF unconverged (9 atoms, 540 k-points, spin-polarised, 2 steps): 3.9 min on 16 vCPUs (Intel Xeon).", "r²SCAN relaxation, 2 runs (9 atoms, spin-polarised): 2.0 min (350 k-points, 3 steps) and 14 min (540 k-points, 11 steps) on 16 vCPUs (Intel Xeon).", "r²SCAN single point, 33 runs (9 atoms, spin-polarised): from 23 s to 2.0 min (both of those: 378 k-points, light settings) on 4 vCPUs (Intel Xeon), summing to 29 min.", "r²SCAN single point, 29 runs (spin-polarised): from 8 s to 48 s (both of those: 9 atoms, 325 k-points, light settings) on 16 vCPUs, summing to 12 min.", "r²SCAN relaxation, 4 runs (9 atoms, spin-polarised): from 15 s (350 k-points, 6 steps) to 56 s (350 k-points, 7 steps) on 16 vCPUs (Intel Xeon), summing to 2.8 min.", "r²SCAN single point with band energies, 2 runs (9 atoms, 931 k-points, spin-polarised): 17 s (bands at 24 k-points) and 51 s (bands at 176 k-points) on 16 vCPUs (Intel Xeon).", "Together these used 13 vCPU-hours."]}}